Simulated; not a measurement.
{"step": "Ru(cymene)(chd)* → Ru(cyclo[CH2CHCHCHCHCH])(cymene)* + H*", "covered_by": "CO*, 9 in the cell, or 5.7 a nm²", "abbreviations": {"cymene": "p-cymene, C10H14", "chd": "1,3-cyclohexadiene, C6H8"}, "face": "Ru(0001)", "about": "Part of a network of reactions for the thermal atomic layer deposition of Ru on itself. The slab was cut from the crystal at rev-vdW-DF2's lattice (a = 2.711, c = 4.276 Å), and is 6.4 Å thick, with its lowest 50% of atoms held. In rev-vdW-DF2's tests of this slab with Cl, CO and an adatom, a finer k-mesh than the energies' moved an energy of adsorption by up to 0.01 eV (0.5%), a wider cell (where the site was the same) by 0.01 eV (0.6%), and more held layers by 0.07 eV (3.3%), where the percentages are of those energies' mean size.", "method": "Plane-wave PAW DFT in our DFT code. rev-vdW-DF2 made the structures and vibrations, from starts that learned potentials proposed, and r²SCAN+rVV10, optB88-vdW and RPBE are single points on those structures. optB88-vdW is close kin to rev-vdW-DF2, so their agreement shows little. RPBE has no dispersion, so it binds large fragments too weakly, to the slab and to each other. A star marks what is adsorbed. Energies are electronic, with no zero-point energy unless they say so. PET-MAD ran with D3 dispersion. The slab is Ru100, with its lowest 50 atoms held, in a cell of 1.59 nm² by 27.5 Å, with a dipole correction. Its k-mesh is 2×2 shifted for structures and 3×3 shifted for energies, which are extrapolated from a Gaussian smearing of 0.2 eV. Each energy had a search for lower electronic states. rev-vdW-DF2's also tested for a magnet, and the other methods have spin only where it found one. In a bond or a structure the slab's atoms are marked (s) and the layer's (l), and z is from the slab's highest atom under the layer alone. Atoms count as bonded within 1.22 times the sum of their covalent radii plus 0.1 Å, and hollows of different stacking aren't told apart. Wavenumbers are with the slab held still, so by the reduced mass the stretch of a bond to one of its atoms is too low, by up to about half where that atom is much the lighter. The layer is held still too, so the stretch of a heavy atom's bond to one of its light atoms can be several times too low. The layer's copies are spectators, and whatever the equation names is added to them. Every structure has that same count, which stay whole on the slab but are arranged anew, and its energy is taken against the layer alone, as its own search arranged it, which needn't be the lowest way. What is added can squeeze the spectators into the rest of a small cell, which can cost more than on a wide face at this coverage. Only a metal atom that is added, bare or in a complex, may bond to spectators, and not if one of its ligands is their like. Any other bond to one counts as another species, and so as another step. Whether such a layer would form, or last at a process's temperature, isn't tested here. Each reactant and product is at its lowest found, in a cell of its own with the whole layer. But Ru(cymene)(chd)* was sought by landing the free molecule, so a lower form may lie behind a barrier. A path may pass through such a form, and the values still count from the given one.", "the_layer_alone_in_rev-vdW-DF2": {"copies_by_their_bonds": {"C to 1 Ru": 8, "C to 3 Ru": 1}}, "search": "The learned potential PET-MAD began 18 scans and 40 guesses with the bonds half made, tried tops in 112 further arrangements of the spectators, and refined the lowest. DFT tried 3 of its lowest paths, and a lower one may exist. Moves between sites, of the spectators too, are taken to be faster than the step.", "known_errors": ["Against 15 barriers of small molecules on Ru, Rh, Ir and NiAl, derived from measurements (three are those of functionals that match molecular beams, one of them RPBE), the mean absolute error was 0.41 eV (46% of the mean size) in rev-vdW-DF2, 0.50 (55%) in r²SCAN+rVV10, 0.35 (39%) in optB88-vdW and 0.16 (18%) in RPBE. On average rev-vdW-DF2 put the 7 from the gas 0.56 eV (77%) too low, the 5 splittings on the surface 0.29 eV (31%) too low and the 3 recombinations 0.28 eV (22%) too high. In rev-vdW-DF2, 29 differences between them of over 0.2 eV (0.87 on average) were 58% off, and 86% had the right sign. So rev-vdW-DF2 missed our pass mark (0.2 eV and 25%, with differences under 50% off and 85% right in sign). RPBE met it. Trends between faces are barely tested. No measured case had a halogen, a precursor or a large ligand, or was on Mo or a silicide.", "In all 26 whole reactions that were checked against tabulated enthalpies (of metal halides, carbonyls and RuO₄), all four methods put the way from the gaseous precursor to the film too far uphill, by a mean 1.6 to 1.9 eV a molecule (47% to 57% of the mean size). Their spread doesn't show this error, and how it's shared among the steps is unknown.", "That check is of clean faces. Among spectators only two values were checked, water's binding among O on Ru and CO's barrier to burning among O on Rh (with 0.44 of a layer, against the measured 0.5), and the mean absolute error was 0.18 eV (20% of the mean size) in rev-vdW-DF2, 0.33 (37%) in r²SCAN+rVV10, 0.18 (21%) in optB88-vdW and 0.27 (30%) in RPBE. These are too few for a pass.", "A lower arrangement may exist. A fragment that is no step's reactant has seldom had such a start.", "Of 161 random states and tops on covered faces, a search twice as long from another seed found one lower by over 0.1 eV for 29 (18%), by 1.12 eV at most, and only a higher one for 25. It found one for 1 of the 2 that had none.", "In 14 random cases with no spin in the narrower cells, VASP's r²SCAN+rVV10 gave the saddles' heights over their two ends within 0.008 eV of this program's on average (1.0% of their mean size), and 0.04 eV at worst."], "outcome": "The top is a saddle that was converged on DFT's forces, with a negative curvature along its mode. DFT relaxations from its two sides gave the structures before and after it. Those could stop at 0.05 eV/Å, so either may be a shelf and no true minimum.", "top_above_the_reactants_eV": {"covered": {"rev-vdW-DF2": 0.64, "r²SCAN+rVV10": 0.81, "optB88-vdW": 0.76, "RPBE": 0.33, "range": "0.48 eV, 76% of their mean size (0.17 eV without RPBE)"}, "clean": {"rev-vdW-DF2": 0.79, "r²SCAN+rVV10": 0.9, "optB88-vdW": 0.75, "RPBE": 0.16}}, "top_above_the_free_molecule_eV": {"covered": {"rev-vdW-DF2": -1.43, "r²SCAN+rVV10": -1.75, "optB88-vdW": -1.3, "RPBE": 2.13, "range": "3.88 eV, 235% of their mean size (0.45 eV without RPBE)", "signs": "differ, but only by RPBE's"}, "clean": {"rev-vdW-DF2": -1.05, "r²SCAN+rVV10": -1.44, "optB88-vdW": -1.01, "RPBE": 1.2}}, "rise_of_the_top_from_the_clean_face_eV": {"rev-vdW-DF2": -0.39, "r²SCAN+rVV10": -0.31, "optB88-vdW": -0.28, "RPBE": 0.93, "range": "1.32 eV, 276% of their mean size (0.11 eV without RPBE)", "signs": "differ, but only by RPBE's"}, "rates": {"about": "By transition-state theory, at kT/h over the highest in free energy of the top and the two sides, with no tunnelling, diffusion or count of equivalent paths. Where two fragments meet, a constant is per site, and is to be multiplied by both coverages. The adsorbate's atoms vibrate harmonically on a rigid slab, with imaginary modes and those under 50 cm⁻¹ raised to that, which understates the entropy of what is loosely bound. They leave out the layer's own vibrations and the entropy of its arrangements. The products apart have no energy here, so no rise to them is counted.", "°C": [200, 300, 400], "forward": {"rev-vdW-DF2_zero_point_change_to_the_top_eV": -0.14, "rev-vdW-DF2_prefactor_over_the_top_at_300_°C_per_s": "1.5e+13", "log10_rate_constant_per_s": {"rev-vdW-DF2": [7.8, 8.8, 9.5], "r²SCAN+rVV10": [5.9, 7.2, 8.2], "optB88-vdW": [6.4, 7.6, 8.5], "RPBE": [11.0, 11.5, 11.8], "range": [5.1, 4.3, 3.6], "range_without_RPBE": [1.9, 1.6, 1.3]}}, "from_the_gas": {"about": "Of an ideal gas that is trapped at every collision, and then either leaves or takes this step, on 15 sites a nm². It assumes a free way to where the path begins, which may be a ready hole in the layer, so the real chance may be orders of magnitude lower.", "collisions_per_site_and_s_at_10_Pa": [4500.0, 4100.0, 3800.0], "log10_chance_per_collision_if_the_way_in_is_free": {"rev-vdW-DF2": [0.0, 0.0, 0.0], "r²SCAN+rVV10": [0.0, 0.0, 0.0], "optB88-vdW": [0.0, 0.0, 0.0], "RPBE": [-27.4, -23.6, -20.9], "range": [27.4, 23.6, 20.9], "range_without_RPBE": [0.0, 0.0, 0.0]}}}, "in_rev-vdW-DF2": {"apart": {"Ru(cymene)(chd)*": "C to 1 Ru (×4)"}, "along_the_path": {"before": {"eV_against_the_top_on_the_structures_mesh": -0.51, "parting_C35–H37_Å": 1.14, "bonded": "C to 3 Ru; H to 1 Ru; C to 1 Ru (×2)"}, "top": {"eV_against_the_top_on_the_structures_mesh": 0.0, "parting_C35–H37_Å": 1.66, "bonded": "C to 3 Ru; H to 1 Ru (×3); C to 1 Ru (×2)"}, "after": {"eV_against_the_top_on_the_structures_mesh": -0.82, "parting_C35–H37_Å": 3.45, "bonded": "C to 3 Ru; H to 1 Ru; C to 1 Ru (×2); H to 3 Ru"}}, "at_the_top": {"bonds_to_the_slab_Å": {"C26–Ru(s)": [2.42, 2.46, 2.47], "H27–Ru(s)": [1.97], "C28–Ru(s)": [2.4], "H33–Ru(s)": [2.01], "H37–Ru(s)": [1.72], "C38–Ru(s)": [2.38]}, "own_bonds_Å": {"Ru1–C6": 2.21, "C2–C6": 1.5, "Ru1–C7": 2.21, "C6–C7": 1.43, "Ru1–C9": 2.23, "C7–C9": 1.42, "Ru1–C11": 2.27, "C9–C11": 1.43, "C11–C12": 1.52, "C12–C14": 1.54, "C12–C18": 1.53, "Ru1–C22": 2.23, "C11–C22": 1.43, "Ru1–C24": 2.2, "C6–C24": 1.43, "C22–C24": 1.42, "Ru1–C26": 2.23, "C26–H27": 1.14, "Ru1–C28": 2.17, "C26–C28": 1.49, "Ru1–C30": 2.18, "C28–C30": 1.44, "C30–C32": 1.49, "C32–H33": 1.15, "C32–C35": 1.51, "Ru1–C38": 2.22, "C26–C38": 1.49, "C35–C38": 1.43}, "bader_charge_e": 0.47, "bader_charges_e": {"Ru1": 0.69, "C2": 0.04, "C6": -0.06, "C7": -0.08, "C9": -0.08, "C11": -0.06, "C12": 0.08, "C14": 0.03, "C18": 0.02, "C22": -0.09, "C24": -0.09, "C26": -0.24, "C28": -0.19, "C30": -0.1, "C32": 0.06, "C35": -0.04, "C38": -0.2}, "work_function_eV": {"the_layer_alone": 6.2, "with_it": 4.23}, "wavenumbers_cm-1": "622i 37 39 43 60 73 84 99 104 126 161 168 178 188 223 234 244 268 288 305 335 353 359 378 388 399 414 431 435 470 501 519 539 551 565 612 618 658 679 713 736 792 796 825 846 858 872 883 893 904 909 913 921 944 948 970 973 978 987 1020 1039 1051 1076 1098 1100 1102 1128 1146 1172 1183 1188 1201 1261 1262 1277 1307 1309 1328 1337 1351 1363 1369 1372 1375 1376 1383 1428 1431 1437 1438 1450 1456 1460 1469 1470 1511 2336 2456 2899 2940 2942 2947 2990 2998 3006 3012 3019 3032 3035 3045 3070 3072 3079 3082 3090 3104 3108", "to_the_nearest_spectators_Å": ["H10–O(l) 2.30", "H29–C(l) 2.36", "H31–O(l) 2.51"], "structure_Å": "Ru1 0.00 0.00 4.02; C2 -2.41 0.64 6.24; H3 -2.14 1.69 6.41; H4 -3.19 0.59 5.47; H5 -2.84 0.24 7.18; C6 -1.22 -0.18 5.85; C7 -1.37 -1.37 5.07; H8 -2.37 -1.65 4.71; C9 -0.25 -2.13 4.66; H10 -0.40 -2.99 4.00; C11 1.08 -1.73 5.00; C12 2.25 -2.56 4.50; H13 2.00 -2.87 3.47; C14 2.35 -3.84 5.35; H15 3.18 -4.46 4.99; H16 1.43 -4.43 5.29; H17 2.54 -3.58 6.41; C18 3.59 -1.82 4.47; H19 4.35 -2.45 3.99; H20 3.54 -0.88 3.91; H21 3.95 -1.59 5.48; C22 1.23 -0.55 5.78; H23 2.23 -0.18 6.01; C24 0.11 0.21 6.21; H25 0.27 1.14 6.76; C26 -0.01 -0.13 1.79; H27 -0.08 -1.28 1.80; C28 -1.20 0.59 2.31; H29 -2.17 0.09 2.37; C30 -0.95 1.75 3.12; H31 -1.81 2.19 3.62; C32 0.22 2.63 2.81; H33 0.05 3.25 1.86; H34 0.35 3.41 3.57; C35 1.44 1.75 2.72; H36 2.30 1.97 3.37; H37 2.26 2.59 1.54; C38 1.30 0.40 2.26; H39 2.16 -0.27 2.30; Ru(s) -0.06 -1.68 -0.13; Ru(s) -1.42 0.68 -0.08; Ru(s) 1.29 0.63 -0.11; Ru(s) -0.11 3.04 -0.13; Ru(s) 2.61 2.97 -0.10; O(l) 0.02 -4.80 2.65; C(l) -4.11 -0.83 1.39; O(l) -4.13 2.21 2.66"}}, "notes": ["In RPBE the reactant lies above the free molecule at this structure, so barriers and rates from that state mean little there."], "doubts": ["The barrier to getting through the layer from the gas has no estimate here, and may be what limits this step."], "run_times": ["a search for a fragment's layers with the learned potential PET-MAD (162 atoms): 6,387 s on 16 vCPUs (Intel Xeon).", "anneals by molecular dynamics, and relaxations with a learned potential, and not DFT (118 atoms): 121 s on one shared H100.", "relaxations with a learned potential, and not DFT (118 atoms): 3 s on one shared H100.", "rev-vdW-DF2 relaxation of a slab in our DFT code, 4 runs (118 atoms): 277 to 931 s each on 16 vCPUs (AMD EPYC, Intel Xeon).", "rev-vdW-DF2 single point on a slab in our DFT code, with a search for lower electronic states, 3 runs (118 atoms): 133 to 1,641 s each on 16 vCPUs (AMD EPYC, Intel Xeon).", "a search for a fragment's poses with the learned potential PET-MAD (139 atoms): 688 s on 16 vCPUs (AMD EPYC).", "a search for a step's saddles with the learned potential PET-MAD, 2 runs (139 to 157 atoms): 2,861 to 6,129 s each on 16 vCPUs (AMD EPYC, Intel Xeon).", "a search for a fragment's poses among spectators with the learned potential PET-MAD (157 atoms): 1,141 s on 16 vCPUs (Intel Xeon).", "rev-vdW-DF2 search for a saddle and its ends in our DFT code, with the learned potential PET-MAD choosing the steps (157 atoms): 3,593 s on 16 vCPUs (AMD EPYC).", "r²SCAN+rVV10 single point on a slab in our DFT code, with a search for lower electronic states, 2 runs (118 to 157 atoms): 446 to 658 s each on 16 vCPUs (AMD EPYC, Intel Xeon).", "optB88-vdW single point on a slab in our DFT code, with a search for lower electronic states, 2 runs (118 to 157 atoms): 257 to 309 s each on 16 vCPUs (Intel Xeon).", "RPBE single point on a slab in our DFT code, with a search for lower electronic states, 2 runs (118 to 157 atoms): 111 to 117 s each on 16 vCPUs (AMD EPYC).", "a run of our DFT code that needed more memory (157 atoms): 357 s on 16 vCPUs (AMD EPYC).", "rev-vdW-DF2 single point on a slab in our DFT code, with a search for lower electronic states (157 atoms): 544 s on 32 vCPUs (AMD EPYC).", "rev-vdW-DF2 force constants of an adsorbate by finite differences in our DFT code, 7 runs (157 atoms): 1,129 to 3,087 s each on 16 vCPUs (AMD EPYC, Intel Xeon)."]}